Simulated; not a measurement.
{"formula": "Pd2CuGa8", "space_group": "C2/m", "property": "relaxed structure and formation energy", "method": {"name": "r²SCAN", "program": "dft", "known_error": "On alloys and other crystals with few anions or none in our tests, it missed measured formation enthalpies by 0.05 eV per atom and volumes by 1.5% on average. Its competing phases and elements may have used any of our builds. Put on one zero, their energies agreed within 0.13 meV per atom in nine of ten, but about one magnetic run in fifty ended in another state."}, "notes": ["A learned potential took the relaxation's first steps, and DFT finished it. No distortion of lower symmetry was looked for, except any that an order of spins or orbitals brings, so the crystal may be unstable against one.", "The hull is built from a list of measured and predicted phases of these elements, in the same method. Most of those were relaxed by a learned potential and then loosely by DFT, which in a few left the potential's cell as it was.", "In our tests the cohesive energies of 22 transition metals missed by 0.4 eV per atom on average, and a compound carries its elements' errors in proportion.", "The states at the Fermi level are averaged over about 0.1 eV.", "A label such as Ga1 counts that element's sites, in the structure's order.", "The formation energy is relative to fcc Pd (ferromagnetic in r²SCAN, unlike the real metal; the moments lower that metal by about 10 meV per Pd atom), fcc Cu and α-Ga.", "Our list of phases has no other structure of this formula, so none was compared."], "structure": {"cell": {"a": 12.238, "b": 4.275, "c": 9.164, "beta": 128.8}, "sites": [["Pd", "4i", 0.0724, 0, 0.7872], ["Cu", "2a", 0, 0, 0], ["Ga", "4i", 0.1412, 0, 0.5848], ["Ga", "4i", 0.1999, 0, 0.3625], ["Ga", "4i", 0.2759, 0, 0.1484], ["Ga", "4i", 0.4966, 0, 0.8514]], "relaxed_in": "r²SCAN", "before_relaxation": {"source": "a calculated one from the Alexandria database", "space_group": "C2/m", "cell": {"a": 12.371, "b": 4.37, "c": 9.287, "beta": 128.99}, "sites": [["Pd", "4i", 0.0698, 0, 0.7853], ["Cu", "2a", 0, 0, 0], ["Ga", "4i", 0.1416, 0, 0.5861], ["Ga", "4i", 0.2049, 0, 0.3652], ["Ga", "4i", 0.2759, 0, 0.1428], ["Ga", "4i", 0.4877, 0, 0.8409]]}}, "values": {"formation_energy_eV_per_atom": -0.221, "energy_above_hull_meV_per_atom": 59, "cohesive_energy_eV_per_atom": 3.39, "band_gap_eV": 0.0, "states_at_fermi_level_per_eV_per_atom": 0.23, "unenhanced_sommerfeld_coefficient_mJ_per_K2_per_mol_of_atoms": 0.55, "density_g_per_cm3": 7.41, "volume_Å3_per_atom": 16.98, "magnetic_order": "none", "dimensions_of_bonding": 3, "is_polar": false, "nearest_neighbours_Å": {"Pd–Ga": 2.47, "Cu–Ga": 2.52, "Ga–Ga": 2.55}, "neighbours": {"Pd": "8 Ga at 2.47 to 2.70 Å and 1 Cu at 2.60 Å", "Cu": "8 Ga (4 at 2.52, 2 at 2.61 and 2 at 2.74 Å) and 2 Pd at 2.60 Å", "Ga1": "2 Pd at 2.47 and 2.70 Å and 6 Ga at 2.55 to 2.91 Å", "Ga2": "8 Ga at 2.55 to 2.92 Å, 1 Cu at 2.61 Å and 1 Pd at 2.69 Å", "Ga3": "3 Pd (1 at 2.61 and 2 at 2.64 Å), 6 Ga at 2.65 to 3.19 Å and 1 Cu at 2.74 Å", "Ga4": "2 Cu at 2.52 Å, 2 Pd at 2.54 Å and 4 Ga (1 at 2.67, 1 at 2.78 and 2 at 2.88 Å)"}, "lowest_mixture_of_other_formulas": [{"formula": "Pd3Ga7", "space_group": "Im-3m", "share_of_atoms": 0.606, "formation_energy_eV_per_atom": -0.418, "structure_is_from": "the Materials Project"}, {"formula": "CuGa2", "space_group": "Fm-3m", "share_of_atoms": 0.273, "formation_energy_eV_per_atom": -0.099, "structure_is_by_analogy": true}, {"formula": "Ga", "share_of_atoms": 0.121}], "energy_above_that_mixture_meV_per_atom": 59}, "notes_on_the_results": {"notes": ["The CuGa₂ in the mixture lies 21 meV per atom below a measured form, which is in space group P4/mmm (COD 1524302).", "No moments survive from a start with parallel spins."]}, "run_times": {"relaxation_and_ground_state": ["The learned potential PET-MAD, first guess at the structure, which DFT may not use (11 atoms): 19 s on 4 vCPUs (AMD EPYC).", "r²SCAN single point, 2 runs (11 atoms): 15 s (48 k-points, spin-polarised) and 16 s (180 k-points, light settings) on 4 vCPUs (AMD EPYC).", "r²SCAN single point, 2 runs (11 atoms): 9 s (180 k-points, spin-polarised, light settings) and 18 s (480 k-points) on 16 vCPUs (AMD EPYC).", "r²SCAN relaxation, 2 runs (11 atoms, 6 steps): 15 s (225 k-points) and 27 s (480 k-points) on 16 vCPUs (AMD EPYC).", "r²SCAN single point with band energies (11 atoms, 240 k-points, bands at 320 k-points): 23 s on 16 vCPUs (AMD EPYC).", "Together these used 28 vCPU-minutes."]}}